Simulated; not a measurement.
{"formula": "Y2CBi", "space_group": "P6_3/mmc", "property": "electric field gradients and quadrupole couplings", "method": {"name": "r²SCAN", "program": "dft", "known_error": "In our tests on 74 crystals, 83 quadrupole couplings of various elements lay typically 10% from the measured ones, and within 25% four times in five, though small ones can be far off."}, "notes": ["The gradients are for atoms at rest. Vzz is the tensor's principal value of largest size. A coupling is the size of eQVzz/h, for the isotope's tabulated quadrupole moment Q (Stone, IAEA, INDC(NDS)-0833, 2021, and for Bi arXiv:2503.19488). The gradients are calculated with harder PAW data than usual, which can change the gradients at elements other than Bi by about a tenth.", "Spin–orbit coupling is left out, which can move the gradients at and beside Bi. In our tests it moved some heavy elements' by next to nothing, and Bi's in Bi₂Se₃ by over half."], "caution": "Some of these results are doubtful; see the notes after them.", "values": {"sites": {"Y": {"Vzz_1e21_V_per_m2": 1.76, "asymmetry": 0.0}, "C": {"Vzz_1e21_V_per_m2": 0.44, "asymmetry": 0.0}, "Bi": {"Vzz_1e21_V_per_m2": -79.1, "asymmetry": 0.0, "Vzz_axis": "along c", "isotope": "209Bi", "quadrupole_coupling_size_MHz": 807, "highest_NQR_line_MHz": 135}}}, "structure": {"cell": {"a": 3.691, "c": 15.451}, "sites": [["Y", "4f", "1/3", "2/3", 0.5852], ["C", "2a", 0, 0, 0], ["Bi", "2c", "1/3", "2/3", 0.25]], "relaxed_in": "r²SCAN", "starting_structure": "a calculated one from the Open Quantum Materials Database"}, "ground_state": {"method": "r²SCAN", "program": "dft", "energy_above_hull_meV_per_atom": 58, "magnetic_order": "none"}, "notes_on_the_results": {"notes": ["By Löwdin's projections, Bi's p orbital along the axis of Vzz holds 1.41 electrons, and the two across it 1.08 each on average. These counts move charge from anions to cations, so they compare only between sites with like neighbours, and to about 0.03 electron. In our tests such counts followed large changes of a gradient, but not always those of about 10%.", "At Y and C, a coarser mesh of k-points may change the gradient by up to a quarter, or by 0.04 × 10²¹ V/m² where it is small."]}, "run_times": {"this_property": ["r²SCAN single point with electric field gradients (8 atoms, 2,904 k-points, 800 eV cutoff): 21 s on 16 vCPUs (Intel Xeon).", "r²SCAN single point with electric field gradients (8 atoms, 1,445 k-points, 800 eV cutoff): 48 s on 4 vCPUs (Intel Xeon).", "r²SCAN single point (8 atoms, 676 k-points): 22 s on 4 vCPUs (Intel Xeon).", "Together these used 10 vCPU-minutes."]}}